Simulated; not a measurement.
{"material": "amorphous Si₁₄Ga₁₃Te₇₃", "family": "chalcogenide glasses", "design": {"Ge": 0, "As": 0, "Sb": 0, "Si": 14, "Ga": 13, "chalcogens": {"Te": 100}}, "nominal_atomic_percent": {"Si": 14, "Ga": 13, "Te": 73.0}, "method": "A learned potential (a NEP fitted to r²SCAN-D3) cooled 16 melts of about 400 atoms from 1400 K at 0.5 K/ps in LAMMPS. The melts were cooled under 0.1 GPa, which was then released. The densities and neighbours are the potential's, at 300 K, over the 16 that stayed amorphous. The mean coordination counts an atom's neighbours, which lie within 1.18 times the sum of the covalent radii. The neighbours are counted in the same way. The rest are means over small cells, which the potential quenched faster. r²SCAN-D3 in the DFT code relaxed the atoms without spin, in a cell whose volume the potential had set, and HSE06 was run on the result. A gap lies between a cell's highest filled and lowest empty levels at Γ. The gap without tail states leaves about four orbitals per hundred atoms out of each band. The formation energy is from the elements' crystals, with no correction. The quench is many orders of magnitude faster than any real melt's, and the glass has no hydrogen or pores, so a deposited film may be denser or lighter. This composition may crystallise or unmix when it is really melted. In tests r²SCAN-D3 lowered the potential's resting cells by 20 to 75 meV/atom, so the potential's structures are approximate.", "check_against_measurements": {"summary": "This method's density was compared with 44 bulk chalcogenide glasses. It was 5% low on average and 12% low at worst, and a change between any two was off by 4.4% (root mean square). Between like glasses of one series it did no better than keeping the volume of an atom constant. The error follows the composition, for a reason that is unchecked. Ge–As–Se glasses with at most 25% Ge and at least 60% Se were 6 to 10% too light and GeS₂ 12%, while selenides with 33 to 40% Ge were within 2%, glasses with Ga within about 3%, and tellurides 0 to 5% too light. The number density is the same quantity over the known mean mass, so it has the same errors. No deposited film was compared, and nor was any gap, formation energy or coordination number.", "properties": {"density": {"bar": "met", "least_change_taken_as_resolved": "13%"}, "number density": {"bar": "met", "least_change_taken_as_resolved": "13%"}}}, "density_g_per_cm3": {"mean": 4.921, "standard_error": 0.008}, "atoms_per_nm3": {"mean": 27.921, "standard_error": 0.044}, "mean_coordination": {"mean": 2.656, "standard_error": 0.005}, "formation_energy_ev_per_atom": {"mean": -0.055, "standard_error": 0.002}, "r2scan_gap_ev": {"mean": 0.248, "standard_error": 0.058}, "r2scan_gap_without_tail_states_ev": {"mean": 1.056, "standard_error": 0.029}, "hse06_gap_ev": {"mean": 0.399, "standard_error": 0.087}, "hse06_gap_without_tail_states_ev": {"mean": 1.405, "standard_error": 0.03}, "each_glass_density_g_per_cm3": [4.874, 4.927, 4.873, 4.891, 4.929, 4.981, 4.904, 4.946, 4.958, 4.924, 4.924, 4.933, 4.92, 4.884, 4.96, 4.914], "neighbours": {"Ga": {"Si": {"number": 0.017, "distance_angstrom": 2.438}, "Te": {"number": 3.983, "distance_angstrom": 2.65}}, "Si": {"Ga": {"number": 0.016, "distance_angstrom": 2.438}, "Si": {"number": 0.254, "distance_angstrom": 2.355}, "Te": {"number": 3.73, "distance_angstrom": 2.536}}, "Te": {"Ga": {"number": 0.709, "distance_angstrom": 2.65}, "Si": {"number": 0.715, "distance_angstrom": 2.536}, "Te": {"number": 0.735, "distance_angstrom": 2.864}}}, "small_cells": {"asked": 6, "relaxed": 6, "with_hse06": 6, "whose_relaxation_ended_early": 0, "with_crystalline_order": 0}, "run_times": ["a learned potential's quench at 0.5 K/ps in LAMMPS, 4 melts to a run, 4 runs (400 atoms): 4,143 to 4,205 s each on 4 vCPUs (AMD EPYC).", "a learned potential's quench of 6 small cells in LAMMPS (78 atoms): 172 s on 4 vCPUs (AMD EPYC).", "r²SCAN-D3 relaxation, 6 runs (78 atoms): 309 to 620 s each on 16 vCPUs (Intel Xeon).", "r²SCAN-D3 single point, 6 runs (78 atoms): 13 to 48 s each on 16 vCPUs (Intel Xeon).", "HSE06 single point, 6 runs (78 atoms): 45 to 85 s each on 16 vCPUs (Intel Xeon)."]}